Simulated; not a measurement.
{"formula": "LiSrLaTeO6", "space_group": "F-43m", "property": "orbital make-up of the electronic states", "method": {"name": "r²SCAN, with Löwdin's projections of the states", "program": "our DFT code", "known_error": "In our tests on 61 crystals, our DFT code and VASP agreed within 0.05 eV on a centre and 1 point on a share nine times in ten, but another choice of orbitals often changes a share by 10 to 60% of itself, and typically moves a centre by 0.1 eV, or by 0.3 for an early metal's d and 0.7 for a metal's p."}, "notes": ["Our DFT code projects the states on free atoms' orbitals, made orthogonal by Löwdin's method, and our own script averages over energy, so counts and shares are approximate.", "A shell's centre is the mean energy of the middle 80% of its filled states, over all its element's atoms, and its marks are the means around their 10% and 90% points. Its count includes its share of the bonds, so a formally empty shell has one too.", "What a shell has below the lowest energy that is counted, as in the 2s bands of N, O and F, is left out, so its count can be short.", "Energies are from the valence-band top, and states are counted down to −12 eV, or −17 for Te 5s. A shell may have gaps between its marks, so its centre is a mean and needn't be a level. Weight in a distant band can pull a mark far out, and the centre too.", "The shares of the highest filled and the lowest empty state are means over any states that are degenerate with them. Those within 0.3 eV can differ, since a flatter band nearby can outweigh that state.", "The rest of the states lies in shells that aren't named, such as most elements' outer s, or in no orbital, as between the atoms. Most metals' empty p shells aren't projected on, so their neighbours' counts and shares take in part of that weight.", "The empty d shell of Sr is projected on for the shares, and not for the counts.", "The d shells of Sr and La are wide enough to take in part of the neighbours' states, so their weight in the filled states can be too high.", "The f shell of La is empty in the free atom, so its count is mixed in from other states, and its weight in the filled states depends much on the projection.", "r²SCAN puts the empty f levels of La too low, so their share of the lowest empty states can be too high.", "These states are calculated without spin–orbit coupling, which would split Te 5p.", "The remaining notes are on the crystal's structure and ground state.", "The gap in r²SCAN is typically 20 to 30% too narrow, by our tests."], "values": {"filled_shells": {"La 5d": {"electrons_per_atom": 1.1, "centre_eV": -2.46, "lower_mark_eV": -4.7, "upper_mark_eV": -1.2}, "La 4f": {"electrons_per_atom": 0.2, "centre_eV": -1.58, "lower_mark_eV": -4.0, "upper_mark_eV": -0.4}, "Te 5s": {"electrons_per_atom": 0.6, "centre_eV": -8.75, "lower_mark_eV": -9.7, "upper_mark_eV": -8.5}, "Te 5p": {"electrons_per_atom": 1.2, "centre_eV": -5.0, "lower_mark_eV": -5.5, "upper_mark_eV": -4.1}, "O 2p": {"electrons_per_atom": 5.1, "centre_eV": -2.06, "lower_mark_eV": -5.0, "upper_mark_eV": -0.5}}, "shares_within_0.3_eV_of_the_valence_band_top_percent": {"O 2p": 96, "Sr 4d": 1, "La 4f": 1, "La 5d": 1, "the rest": 1}, "shares_within_0.3_eV_of_the_conduction_band_bottom_percent": {"La 4f": 97, "O 2p": 1, "La 5d": 1}, "shares_of_the_highest_filled_state_percent": {"O 2p": 98, "La 4f": 2, "the rest": 1}, "shares_of_the_lowest_empty_state_percent": {"La 4f": 62, "Te 5s": 14, "O 2p": 11, "the rest": 12}}, "structure": {"cell": {"a": 7.866}, "sites": [["Li", "4a", 0, 0, 0], ["Sr", "4c", 0.25, 0.25, 0.25], ["La", "4d", 0.75, 0.75, 0.75], ["Te", "4b", 0.5, 0.5, 0.5], ["O", "24f", 0.2576, 0, 0]], "relaxed_in": "r²SCAN", "starting_structure": "a calculated one from the Alexandria database"}, "ground_state": {"method": "r²SCAN", "program": "our DFT code", "energy_above_hull_meV_per_atom": 16, "magnetic_order": "none"}, "run_times": {"this_property": ["Our DFT code, r²SCAN single point with density of states, 2 runs (10 atoms, 6×6×6 k-mesh, 12×12×12 k-mesh for the density of states): 29 to 43 s each on 4 vCPUs (Intel Xeon).", "Of these, the runs added for the analysis of the shells (methods run: r²SCAN) used 1.9 vCPU-minutes.", "Of these, the runs added for the analysis of the band edges (methods run: r²SCAN) used 2.9 vCPU-minutes.", "A calculation may also rest on runs that weren't added for it."]}}